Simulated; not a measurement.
{"formula": "NaSbP2S6", "space_group": "P2_1/c", "property": "electric field gradients and quadrupole couplings", "method": {"name": "r²SCAN", "program": "dft", "known_error": "In our tests on 74 crystals, 83 quadrupole couplings of various elements lay typically 10% from the measured ones, and within 25% four times in five, though small ones can be far off."}, "notes": ["The gradients are for atoms at rest. Vzz is the tensor's principal value of largest size. A coupling is the size of eQVzz/h, for the isotope's tabulated quadrupole moment Q (Stone, IAEA, INDC(NDS)-0833, 2021). A site's number counts its element's sites in the structure's order.", "Spin–orbit coupling is left out, which can move the gradients at and beside Sb. In our tests it moved some heavy elements' by next to nothing, and Bi's in Bi₂Se₃ by over half.", "The remaining notes are on the crystal's structure and ground state.", "The gap in r²SCAN is typically 20 to 30% too narrow, by our tests."], "caution": "Some of these results are doubtful; see the notes after them.", "structure": {"cell": {"a": 11.386, "b": 7.312, "c": 11.785, "beta": 109.06}, "sites": [["Na", "4e", 0.0949, 0.1127, 0.3805], ["Sb", "4e", 0.3639, 0.655, 0.6779], ["P", "4e", 0.252, 0.1227, 0.7024], ["P", "4e", 0.2555, 0.5993, 0.3345], ["S", "4e", 0.0776, 0.2108, 0.6334], ["S", "4e", 0.1569, 0.6942, 0.7239], ["S", "4e", 0.1858, 0.502, 0.4562], ["S", "4e", 0.3193, 0.5098, 0.0817], ["S", "4e", 0.3738, 0.192, 0.3043], ["S", "4e", 0.4345, 0.6932, 0.3907]], "relaxed_in": "r²SCAN", "starting_structure": "a calculated one from the Materials Project"}, "values": {"sites": {"Na": {"Vzz_1e21_V_per_m2": 0.119, "asymmetry": 0.57, "isotope": "23Na", "quadrupole_coupling_size_MHz": 0.3, "highest_NQR_line_MHz": 0.158}, "Sb": {"Vzz_1e21_V_per_m2": -11.3, "asymmetry": 0.08, "Vzz_axis": "at 39° to its shortest bond (to S)", "isotope": "121Sb", "quadrupole_coupling_size_MHz": 148, "highest_NQR_line_MHz": 44.3}, "P1": {"Vzz_1e21_V_per_m2": -1.78, "asymmetry": 0.92}, "P2": {"Vzz_1e21_V_per_m2": -2.3, "asymmetry": 0.98}, "S1": {"Vzz_1e21_V_per_m2": 19.1, "asymmetry": 0.13, "isotope": "33S", "quadrupole_coupling_size_MHz": 32.0, "highest_NQR_line_MHz": 16.1}, "S2": {"Vzz_1e21_V_per_m2": -16.7, "asymmetry": 0.72, "isotope": "33S", "quadrupole_coupling_size_MHz": 28.1, "highest_NQR_line_MHz": 15.2}, "S3": {"Vzz_1e21_V_per_m2": 17.7, "asymmetry": 0.44, "isotope": "33S", "quadrupole_coupling_size_MHz": 29.7, "highest_NQR_line_MHz": 15.3}, "S4": {"Vzz_1e21_V_per_m2": -16.8, "asymmetry": 0.9, "isotope": "33S", "quadrupole_coupling_size_MHz": 28.2, "highest_NQR_line_MHz": 15.9}, "S5": {"Vzz_1e21_V_per_m2": 16.7, "asymmetry": 0.37, "isotope": "33S", "quadrupole_coupling_size_MHz": 27.9, "highest_NQR_line_MHz": 14.3}, "S6": {"Vzz_1e21_V_per_m2": -16.1, "asymmetry": 0.83, "isotope": "33S", "quadrupole_coupling_size_MHz": 27.1, "highest_NQR_line_MHz": 15.0}}}, "ground_state": {"method": "r²SCAN", "program": "dft", "energy_above_hull_meV_per_atom": 0, "magnetic_order": "none"}, "notes_on_the_results": {"notes": ["Among the atoms of Sb, Vzz lies along 2 different directions.", "By Löwdin's projections, Sb's p orbital along the axis of Vzz holds 0.80 electrons, and the two across it 0.72 each on average. These counts move charge from anions to cations, so they compare only between sites with like neighbours, and to about 0.03 electron. In our tests an imbalance of under 0.2 electron followed the gradient poorly.", "Where the asymmetry is near 1, Vzz's sign and axis say little."]}, "run_times": {"this_property": ["r²SCAN single point with electric field gradients (40 atoms, 48 k-points): 22 s on 16 vCPUs (AMD EPYC).", "r²SCAN single point (40 atoms, 48 k-points): 42 s on 16 vCPUs (AMD EPYC).", "Together these used 17 vCPU-minutes."]}}